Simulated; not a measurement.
{"title": "On SnF₄(001), one Sn atom takes 3 OCH₃ in exchange for the surface's halide", "sort": "ligand exchange", "process": "A model of a step in thermal atomic layer etching. Materials and reagents are varied systematically, so this pair needn't be a known or workable etch.", "surface": "SnF₄(001). The reacting atom is one of the top Sn atoms, chosen for its low coordination. It starts with 6 F as neighbours, of which 2 F are terminal.", "notation": "Each energy is that of its equation's right side less the left, so it's negative where energy is released. What isn't in square brackets is a gas.", "series": [{"series": "On fluorides and fluorinated surfaces, a metal atom takes 3 OCH₃ in exchange for the surface's halide", "what_changes": "the surface", "here": "SnF₄(001)"}, {"series": "On SnF₄(001), one Sn atom takes 3 of an anionic ligand in exchange for the surface's halide", "what_changes": "the ligand", "here": "OCH₃"}, {"series": "On SnF₄(001), one Sn atom takes one OCH₃ after another", "what_changes": "their number", "here": 3}], "method": {"slab": "The slab was cut from the crystal, at r²SCAN+rVV10's lattice, as a stoichiometric and nonpolar one whose ending the learned potential PET-MAD chose. Both its sides were relaxed in r²SCAN+rVV10 before its lowest atoms were held. For this record DFT relaxed all but the 40 held atoms of the slab's 150 (Sn₃₀F₁₂₀), in a periodic cell of 12.84 by 12.84 Å at 90° (1.65 nm²) that is 30 Å high.", "dft": "Plane-wave PAW DFT in our DFT code, with a cutoff of 570 eV (around which the plane waves fade out), the Γ point alone, Gaussian smearing of 0.02 eV and a dipole correction. Each gas is one molecule in a box, at the same cutoff. Structures were converged on r²SCAN+rVV10's own forces, to 0.03 eV/Å unless a doubt says otherwise, by our optimiser, in which a learned potential only chooses the next point. Each energy is then a single point with a search for lower electronic states, magnetic ones included. The values in HSE06-D3(BJ), rev-vdW-DF2, RPBE and ωB97M-V are such single points on r²SCAN+rVV10's structures, and not those methods' own minima or saddles. RPBE has no dispersion term, so can put a state that dispersion binds, as it does a large adsorbed molecule, far too high.", "search": "Each changed surface was searched with the potential PET-MAD-S 1.6, learned from r²SCAN without spin, with D3(BJ) added, in 432 to 480 relaxations from random starts, short hot dynamics, ligands placed anew and hops of anions. Only forms in which every ligand is whole and bonded to the reacting atom, and no other metal atom has moved by over 1.6 Å, were counted. Those counts include a deeper search, from new starts and with more moves of anions, for the surface with 2 OCH₃ on its Sn atom and 2 F fewer, the surface with 3 OCH₃ on its Sn atom and 3 F fewer and the surface without its Sn atom and 4 F. The vacancy was also searched without the limit on moves, which gained 0.1 eV at most. Molecules' shapes and spins were searched with the learned potential OrbMol-v2. DFT relaxed the lowest one or few of each, and its own lowest is given. A lower form may exist.", "crystal": "The bulk crystal is SnF₄ in the space group I4/mmm, relaxed in r²SCAN+rVV10, with a 6×6×7 mesh of k-points."}, "known_errors": ["This sort missed our check against the temperatures at which chlorosilanes and TiCl₄ begin to etch fluoride powders, which tests only an order. Over 17 cases, the energy of an atom's whole removal from one flat face in r²SCAN+rVV10 put 28 of 38 like pairs (74%) in the measured order, where the mark was 75% and chance gives 50%. Those cases rest on seven slabs, and no other ligand or sort of surface was tested.", "A search with twice the effort and another seed led DFT to a form of one of the changed surfaces over 0.1 eV lower in 11 of 46 repeated cases (by up to 1.33 eV). Those repeats were made without any deeper search. On halides, slabs with 1.5 to 2.1 times the atoms changed 12 cases' energies by 0.076 eV on average (2.1% of their mean size), and by at most 0.22. VASP, on the same structures and where it found the same total moments, changed 26 cases' energies by 0.035 eV on average (1.3% of their mean size), and by at most 0.18. A finer k-mesh changed 24 cases' energies by 0.007 eV on average (0.2% of their mean size), and by at most 0.08.", "With two or more ligands on the atom, one search alone can miss a far lower form. ", "Molecules and crystals passed our check of the changes between like cases, against measured or tabulated enthalpies, which include the vibrations that these energies lack. r²SCAN+rVV10's mean errors, with their shares of the enthalpies' mean size, were 0.17 eV (5%) for 19 sublimations of halides, 0.10 eV (9%) for 13 gaseous dimers and adducts, 0.31 eV (33%) for 9 gas reactions that each exchange two to four F for Cl (half of it from InF₃ alone) and 0.33 eV (35%) for 4 reactions that form gaseous acetylacetonates. In the first two groups its values mostly lie above the enthalpies. On r²SCAN+rVV10's structures the four shares were 4, 8, 50 and 52% in HSE06-D3(BJ); 11, 10, 39 and 46% in rev-vdW-DF2; 43, 42, 41 and 53% in RPBE; 4, 5, 35 and 24% in ωB97M-V.", "Energies are electronic ones, extrapolated to no smearing, with no zero-point, thermal or entropy terms and no spin–orbit coupling. They hold for this slab and coverage, and the slab's size wasn't varied for this case.", "These are differences between minima. No barrier was calculated, nor any decomposition of the ligands, and each gas is the one written molecule, though some would condense or form larger ones."], "values": [{"quantity": "energy to take up the last ligand from its acid", "definition": "[the surface with 2 OCH₃ on its Sn atom and 2 F fewer] + CH₃OH → [the surface with 3 OCH₃ on its Sn atom and 3 F fewer] + HF", "eV": {"r²SCAN+rVV10": 0.21, "HSE06-D3(BJ)": 0.23, "rev-vdW-DF2": 0.09, "RPBE": 0.49, "ωB97M-V": 0.15}, "agreement": "The 4 methods with dispersion agree on the sign, and span 0.14 eV, or 67% of r²SCAN+rVV10's value. RPBE, without dispersion, has the same sign as r²SCAN+rVV10."}, {"quantity": "energy for the atom to leave with its ligands", "definition": "[the surface with 3 OCH₃ on its Sn atom and 3 F fewer] → [the surface without its Sn atom and 4 F] + SnF(OCH₃)₃", "eV": {"r²SCAN+rVV10": 4.97, "HSE06-D3(BJ)": 4.35, "rev-vdW-DF2": 3.85, "RPBE": 1.29, "ωB97M-V": 4.78}, "agreement": "The 4 methods with dispersion agree on the sign, and span 1.12 eV, or 23% of r²SCAN+rVV10's value. RPBE, without dispersion, has the same sign as r²SCAN+rVV10."}, {"quantity": "energy for the atom to leave as its plain halide", "definition": "[the starting surface] → [the surface without its Sn atom and 4 F] + SnF₄", "eV": {"r²SCAN+rVV10": 4.56, "HSE06-D3(BJ)": 4.04, "rev-vdW-DF2": 3.28, "RPBE": 1.47, "ωB97M-V": 4.3}, "agreement": "The 4 methods with dispersion agree on the sign, and span 1.28 eV, or 28% of r²SCAN+rVV10's value. RPBE, without dispersion, has the same sign as r²SCAN+rVV10."}, {"quantity": "energy of the whole removal from this site", "definition": "[the starting surface] + 3 CH₃OH → [the surface without its Sn atom and 4 F] + SnF(OCH₃)₃ + 3 HF", "eV": {"r²SCAN+rVV10": 5.41, "HSE06-D3(BJ)": 4.8, "rev-vdW-DF2": 4.01, "RPBE": 2.45, "ωB97M-V": 5.09}, "agreement": "The 4 methods with dispersion agree on the sign, and span 1.40 eV, or 26% of r²SCAN+rVV10's value. RPBE, without dispersion, has the same sign as r²SCAN+rVV10."}, {"quantity": "energy of the whole removal from the bulk crystal", "definition": "[one Sn atom's share of the bulk crystal] + 3 CH₃OH → SnF(OCH₃)₃ + 3 HF", "eV": {"r²SCAN+rVV10": 2.98, "HSE06-D3(BJ)": 2.5, "rev-vdW-DF2": 2.2, "RPBE": 1.28, "ωB97M-V": 2.76}, "agreement": "The 4 methods with dispersion agree on the sign, and span 0.78 eV, or 26% of r²SCAN+rVV10's value. RPBE, without dispersion, has the same sign as r²SCAN+rVV10."}, {"quantity": "energy to take up the last ligand from another reagent", "definition": "[the surface with 2 OCH₃ on its Sn atom and 2 F fewer] + Si(CH₃)₃(OCH₃) → [the surface with 3 OCH₃ on its Sn atom and 3 F fewer] + SiF(CH₃)₃", "eV": {"r²SCAN+rVV10": -0.34, "HSE06-D3(BJ)": -0.28, "rev-vdW-DF2": -0.41, "RPBE": -0.13, "ωB97M-V": -0.37}, "agreement": "The 4 methods with dispersion agree on the sign, and span 0.13 eV, or 38% of r²SCAN+rVV10's value. RPBE, without dispersion, has the same sign as r²SCAN+rVV10."}, {"quantity": "energy of the whole removal from this site by that reagent", "definition": "[the starting surface] + 3 Si(CH₃)₃(OCH₃) → [the surface without its Sn atom and 4 F] + SnF(OCH₃)₃ + 3 SiF(CH₃)₃", "eV": {"r²SCAN+rVV10": 3.77, "HSE06-D3(BJ)": 3.28, "rev-vdW-DF2": 2.5, "RPBE": 0.6, "ωB97M-V": 3.54}, "agreement": "The 4 methods with dispersion agree on the sign, and span 1.27 eV, or 34% of r²SCAN+rVV10's value. RPBE, without dispersion, has the same sign as r²SCAN+rVV10."}], "states": {"about": "All of these are r²SCAN+rVV10's, unless a key names another method. An atom's number is its place in the cell, and a bonded neighbour is any atom within about 1.3 times the sum of the covalent radii. A slab's gap and edges are those of the whole thin slab at its k-points, surface states and underside included, so they aren't the material's own. Where a molecule has no bound empty level, its LUMO is a state of its box. The dipole is the whole cell's, and is positive where its positive end is on top. Numbers differ from state to state. Positions are those of the reacting atom, its ligands and their bonded neighbours, or of the atoms around a vacancy, with the vacuum along +z.", "each": [{"state": "the starting surface", "formula": "Sn₃₀F₁₂₀", "bonded_neighbours_Å": {"Sn13": "F79 1.87, F80 1.89, F78 2.03, F83 2.03, F117 2.03, F92 2.03"}, "bonds_that_tie_it_to_the_surface_Å": {"Sn13": [2.03, 2.03, 2.03, 2.03]}, "bader_charges_e": {"Sn13": 2.87}, "gap_eV": {"r²SCAN+rVV10": 4.47, "HSE06-D3(BJ)": 5.94}, "band_edges_from_the_vacuum_eV": {"r²SCAN+rVV10": {"highest_filled": -11.32, "lowest_empty": -6.85}, "HSE06-D3(BJ)": {"highest_filled": -12.55, "lowest_empty": -6.61}}, "dipole_e_Å": 0.0, "positions_Å": "Sn13 6.42 0.00 15.54; F78 7.06 1.93 15.56; F79 6.42 0.00 17.41; F80 6.42 0.00 13.65; F83 8.35 -0.64 15.56; F92 5.78 -1.93 15.56; F117 4.49 0.64 15.56"}, {"state": "the surface with 2 OCH₃ on its Sn atom and 2 F fewer", "formula": "Sn₃₀C₂H₆O₂F₁₁₈", "other_starts_relaxed_by_dft_lie_higher_by_eV": [0.02, 0.02, 0.03, 0.08], "bonded_neighbours_Å": {"Sn13": "F79 1.89, F78 2.06, F90 2.08, F115 2.11, O149 1.92, O154 2.12"}, "bonds_that_tie_it_to_the_surface_Å": {"Sn13": [2.06, 2.08, 2.11]}, "ligands'_bonds_to_metal_atoms_Å": ["OCH₃: O149–Sn13 1.92", "OCH₃: O154–Sn4 2.07, O154–Sn13 2.12"], "rise_from_its_starting_place_Å": 0.23, "bader_charges_e": {"Sn13": 2.72, "O149": -1.13, "O154": -1.19, "sum over the ligands": -1.1}, "gap_eV": {"r²SCAN+rVV10": 1.93, "HSE06-D3(BJ)": 3.08}, "dipole_e_Å": 0.6}, {"state": "the surface with 3 OCH₃ on its Sn atom and 3 F fewer", "formula": "Sn₃₀C₃H₉O₃F₁₁₇", "other_starts_relaxed_by_dft_lie_higher_by_eV": [0.0, 0.12, 0.27], "bonded_neighbours_Å": {"Sn13": "F78 1.89, F81 2.12, F90 2.12, O148 1.93, O158 2.13, O153 2.13"}, "bonds_that_tie_it_to_the_surface_Å": {"Sn13": [2.12, 2.12]}, "ligands'_bonds_to_metal_atoms_Å": ["OCH₃: O148–Sn13 1.93", "OCH₃: O153–Sn10 2.08, O153–Sn13 2.13", "OCH₃: O158–Sn13 2.13, O158–Sn22 2.08"], "rise_from_its_starting_place_Å": 0.38, "bader_charges_e": {"Sn13": 2.69, "O148": -1.14, "O153": -1.19, "O158": -1.19, "sum over the ligands": -1.72}, "gap_eV": {"r²SCAN+rVV10": 1.98, "HSE06-D3(BJ)": 3.13}, "band_edges_from_the_vacuum_eV": {"r²SCAN+rVV10": {"highest_filled": -7.93, "lowest_empty": -5.95}, "HSE06-D3(BJ)": {"highest_filled": -8.82, "lowest_empty": -5.69}}, "dipole_e_Å": 0.81, "positions_Å": "Sn10 7.75 3.79 15.70; Sn13 6.40 0.08 15.92; Sn22 2.64 1.30 15.67; F78 6.27 0.34 14.05; F81 8.30 -0.78 15.55; F90 5.67 -1.87 15.47; O148 6.39 -0.51 17.76; C149 7.15 -1.61 18.26; H150 7.47 -2.31 17.48; H151 6.52 -2.15 18.95; H152 8.04 -1.24 18.77; O153 7.56 1.82 16.33; C154 8.36 1.60 17.56; H155 9.18 2.31 17.59; H156 8.76 0.59 17.54; H157 7.73 1.74 18.44; O158 4.59 1.12 16.34; C159 4.70 1.75 17.68; H160 4.05 2.62 17.72; H161 4.42 1.03 18.44; H162 5.73 2.08 17.81"}, {"state": "CH₃OH", "formula": "CH₄O", "bonded_neighbours_Å": {"H1": "O2 0.96"}, "bader_charges_e": {"H1": 0.56, "O2": -1.11}}, {"state": "HF", "formula": "HF", "bonded_neighbours_Å": {"H1": "F2 0.92"}, "bader_charges_e": {"H1": 0.72, "F2": -0.72}}, {"state": "the surface without its Sn atom and 4 F", "formula": "Sn₂₉F₁₁₆", "other_starts_relaxed_by_dft_lie_higher_by_eV": [0.0, 0.07, 0.16], "bonded_neighbours_Å": {"F82": "Sn4 1.90", "F78": "Sn21 1.90", "F77": "Sn10 1.86", "F79": "Sn20 1.90", "Sn21": "F113 1.88, F78 1.90, F114 1.92, F123 2.08, F112 2.10, F143 2.13", "Sn15": "F92 1.86, F93 1.88, F102 2.00, F124 2.01, F91 2.04", "Sn10": "F77 1.86, F70 1.88, F67 2.00, F68 2.01, F69 2.04", "Sn20": "F105 1.89, F79 1.90, F111 2.02, F75 2.03, F99 2.04, F110 2.04"}, "gap_eV": {"r²SCAN+rVV10": 3.42, "HSE06-D3(BJ)": 4.88}, "dipole_e_Å": 0.05, "positions_Å": "Sn10 7.72 16.62 15.20; Sn15 5.11 9.08 15.18; Sn20 5.14 15.41 11.73; Sn21 2.71 14.12 15.61; F77 7.22 15.30 16.40; F78 4.50 13.52 15.63; F79 5.30 15.49 13.62; F82 8.34 12.18 15.63"}, {"state": "SnF(OCH₃)₃", "formula": "SnC₃H₉O₃F", "other_starts_relaxed_by_dft_lie_higher_by_eV": [0.04], "bonded_neighbours_Å": {"Sn1": "F2 1.93, O8 1.94, O13 1.94, O3 1.94"}, "bader_charges_e": {"Sn1": 2.49, "F2": -0.73, "O3": -1.15, "O8": -1.15, "O13": -1.15}, "homo_lumo_gap_eV": {"r²SCAN+rVV10": 4.39, "HSE06-D3(BJ)": 5.61}, "positions_Å": "Sn1 9.95 9.48 7.64; F2 9.50 8.94 9.44; O3 8.34 9.39 6.57; C4 7.17 10.08 7.03; H5 6.37 9.85 6.32; H6 7.32 11.17 7.04; H7 6.87 9.75 8.02; O8 11.29 8.24 6.98; C9 11.01 6.84 7.00; H10 11.90 6.33 6.64; H11 10.80 6.49 8.02; H12 10.17 6.59 6.35; O13 10.64 11.29 7.74; C14 11.68 11.58 8.68; H15 11.86 12.65 8.63; H16 12.61 11.06 8.43; H17 11.39 11.32 9.70"}, {"state": "SnF₄", "formula": "SnF₄", "bonded_neighbours_Å": {"Sn1": "F5 1.88, F4 1.88, F2 1.88, F3 1.88"}, "bader_charges_e": {"Sn1": 2.72, "F5": -0.68}}, {"state": "Si(CH₃)₃(OCH₃)", "formula": "SiC₄H₁₂O", "bonded_neighbours_Å": {"Si1": "O14 1.65, C6 1.86, C10 1.87, C2 1.87"}, "bader_charges_e": {"Si1": 3.05, "C10": -0.73, "O14": -1.42}}, {"state": "SiF(CH₃)₃", "formula": "SiC₃H₉F", "bonded_neighbours_Å": {"Si1": "F2 1.61, C11 1.86, C3 1.86, C7 1.86"}, "bader_charges_e": {"Si1": 3.06, "F2": -0.88, "C11": -0.75}}]}, "run_times": ["r²SCAN+rVV10 relaxation in our DFT code, with the learned potential PET-MAD choosing the steps, 19 runs (145 to 162 atoms): 55 to 668 s each on 16 vCPUs (AMD EPYC, Intel Xeon).", "r²SCAN+rVV10 single point in our DFT code, with a search for lower electronic states, 19 runs (145 to 162 atoms): 74 to 374 s each on 16 vCPUs (AMD EPYC, AMD EPYC 9755, Intel Xeon, Intel Xeon 6975P-C).", "search for low forms with the learned potential PET-MAD and D3(BJ), 9 runs (145 to 162 atoms): 1,946 to 8,498 s each on 16 vCPUs (AMD EPYC, Intel Xeon).", "search for low forms with the learned potential PET-MAD and D3(BJ) (150 atoms): 3,029 s on 32 vCPUs (AMD EPYC).", "rev-vdW-DF2 single point in our DFT code, with a search for lower electronic states, 5 runs (145 to 162 atoms): 54 to 247 s each on 16 vCPUs (AMD EPYC, Intel Xeon).", "RPBE single point in our DFT code, with a search for lower electronic states, 5 runs (145 to 162 atoms): 41 to 144 s each on 16 vCPUs (AMD EPYC, AMD EPYC 9755).", "HSE06-D3(BJ) single point in our DFT code, with a search for lower electronic states, 2 runs (145 to 150 atoms): 19 to 20 s each on one H200.", "ωB97M-V single point in our DFT code, with a search for lower electronic states, 2 runs (145 to 150 atoms): 34 to 40 s each on one H200.", "HSE06-D3(BJ) single point in our DFT code, with a search for lower electronic states, 2 runs (158 to 162 atoms): 29 to 30 s each on one H100.", "ωB97M-V single point in our DFT code, with a search for lower electronic states, 2 runs (158 to 162 atoms): 45 to 51 s each on one H100.", "search for a molecule's low forms with the learned potential OrbMol-v2, 6 runs (2 to 18 atoms): 9 to 76 s each on 8 vCPUs (AMD EPYC, Intel Xeon).", "r²SCAN+rVV10 relaxation of a molecule in our DFT code, with the learned potential OrbMol-v2 choosing the steps, 7 runs (2 to 18 atoms): 12 to 58 s each on 16 vCPUs (AMD EPYC, Intel Xeon).", "r²SCAN+rVV10 single point of a molecule in our DFT code, with a search for lower electronic states, 5 runs (2 to 18 atoms): 32 to 57 s each on 8 vCPUs (AMD EPYC).", "rev-vdW-DF2 single point of a molecule in our DFT code, with a search for lower electronic states, 5 runs (2 to 18 atoms): 18 to 36 s each on 8 vCPUs (AMD EPYC).", "RPBE single point of a molecule in our DFT code, with a search for lower electronic states, 5 runs (2 to 18 atoms): 9 to 18 s each on 8 vCPUs (AMD EPYC).", "HSE06-D3(BJ) single point of a molecule in our DFT code, with a search for lower electronic states, 3 runs (2 to 14 atoms): 19 to 38 s each on 8 vCPUs (AMD EPYC).", "ωB97M-V single point of a molecule in our DFT code, with a search for lower electronic states, 2 runs (2 to 6 atoms): 66 to 80 s each on 8 vCPUs (AMD EPYC).", "r²SCAN+rVV10 single point of a molecule in our DFT code, with a search for lower electronic states, 2 runs (17 atoms): 64 to 103 s each on 16 vCPUs (AMD EPYC 9755, Intel Xeon).", "rev-vdW-DF2 single point of a molecule in our DFT code, with a search for lower electronic states (17 atoms): 45 s on 16 vCPUs (Intel Xeon).", "RPBE single point of a molecule in our DFT code, with a search for lower electronic states (17 atoms): 18 s on 16 vCPUs (AMD EPYC).", "HSE06-D3(BJ) single point of a molecule in our DFT code, with a search for lower electronic states (17 atoms): 13 s on one H100.", "ωB97M-V single point of a molecule in our DFT code, with a search for lower electronic states (17 atoms): 20 s on one H100.", "HSE06-D3(BJ) single point of a molecule in our DFT code, with a search for lower electronic states, 2 runs (5 to 18 atoms): 10 s each on one H200.", "ωB97M-V single point of a molecule in our DFT code, with a search for lower electronic states, 3 runs (5 to 18 atoms): 13 to 20 s each on one H200.", "HSE06-D3(BJ) single point in our DFT code, with a search for lower electronic states (145 atoms): 587 s on 16 vCPUs (Intel Xeon 6975P-C).", "ωB97M-V single point in our DFT code, with a search for lower electronic states (145 atoms): 1,337 s on 16 vCPUs (AMD EPYC).", "a run of our DFT code that needed more memory (14 atoms): 55 s on 8 vCPUs (AMD EPYC).", "r²SCAN+rVV10 single point of the bulk crystal in our DFT code, with a search for lower electronic states (5 atoms): 7 s on 16 vCPUs (AMD EPYC).", "rev-vdW-DF2 single point of the bulk crystal in our DFT code, with a search for lower electronic states (5 atoms): 5 s on 16 vCPUs (AMD EPYC).", "RPBE single point of the bulk crystal in our DFT code, with a search for lower electronic states (5 atoms): 6 s on 16 vCPUs (AMD EPYC).", "HSE06-D3(BJ) single point of the bulk crystal in our DFT code, with a search for lower electronic states (5 atoms): 16 s on one H200.", "ωB97M-V single point of the bulk crystal in our DFT code, with a search for lower electronic states (5 atoms): 18 s on one H100."]}